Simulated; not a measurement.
{"formula": "Hf6C5O", "space_group": "C2/m", "property": "optical response and colour of a metal", "method": {"name": "r²SCAN", "program": "dft", "known_error": "In our tests on 21 metals, its reflectance near 633 nm missed the measured one by 4 percentage points in the median, but by 19 to 28 in copper, TiN and AuAl₂, and in an earlier test by 38 in VN."}, "notes": ["The spectrum is that of independent particles, without local fields or spin–orbit coupling. The free electrons' damping isn't calculated, but taken as 0.1 eV. The transitions between bands are smeared by 0.1 eV, and their lifetimes, which would smooth peaks and dips, are left out.", "A reflectance is a flat surface's at normal incidence, and the colour is that of its mirror reflection in daylight. They and ε are means over polarisations. The film is free-standing and has that mean ε, and the sunlight is AM1.5G. The sphere is far smaller than the wavelength, and a value for a range is a mean over photon energy. The dip is the lowest clear local minimum from 390 to 750 nm, and its place is only rough.", "The lowest plasmon is taken as the first energy at which ε₁ rises through zero with an ε₂ under 2, or under 5 if that zero is sharp. The strongest peak of energy loss can lie far higher. Over 8 eV ε₁ often grazes zero, so the plasmon can be many eV wide, and another zero could have counted. Its energy hasn't been tested against measurement."], "structure": {"cell": {"a": 5.67, "b": 9.816, "c": 5.668, "beta": 109.55}, "sites": [["Hf", "4i", 0.2434, 0, 0.7581], ["Hf", "8j", 0.2446, 0.1711, 0.2469], ["C", "2a", 0, 0, 0], ["C", "4g", 0, 0.3332, 0], ["C", "4h", 0, 0.1671, 0.5], ["O", "2d", 0, 0.5, 0.5]], "relaxed_in": "r²SCAN", "starting_structure": "a calculated one from the Alexandria database"}, "values": {"unscreened_plasma_energy_of_free_electrons_eV": 5.15, "polarisation_of_plasmon_and_onset": "none, as they are those of the mean ε", "lowest_plasmon_eV": 21.36, "interband_onset_eV": null, "reflectance_percent": {"450 nm": 33, "550 nm": 30, "633 nm": 29, "650 nm": 30}, "permittivity_at_633_nm": {"ε1": 3.1, "ε2": 6.7}, "dip_in_reflectance": {"wavelength_nm": 600, "reflectance_percent": 29}, "interband_ε2": {"0.5 eV": 22, "0.75 eV": 12, "1 eV": 6.4, "1.25 eV": 4.4, "1.5 eV": 5.7, "2 eV": 6.3, "3 eV": 8.2, "5 eV": 8.1}, "colour_CIELAB": {"L*": 61, "a*": 1, "b*": -4, "C*": 4}, "sunlight_absorbed_by_an_opaque_piece_percent": 52, "daylight_through_a_10_nm_film_percent": 51, "width_of_hyperbolic_range_eV": 0.0, "absorption_of_a_small_sphere_in_water_um2_per_um3": {"400 to 700 nm": 16, "700 to 1350 nm": 14}, "mean_interband_ε2_from_800_to_2500_nm": 9.1}, "ground_state": {"method": "r²SCAN", "program": "dft", "energy_above_hull_meV_per_atom": 0, "magnetic_order": "none"}, "notes_on_the_results": {"notes": ["The mean ε₁ first rises through zero at 1.50 eV, but with an ε₂ of 6.4 that is too damped to count as a plasmon. The lowest zero that is sharp, or has little loss, is the plasmon at 21.36 eV.", "Up to 8 eV, the mean ε₂ of the transitions between bands has a local peak of 9.5 at 6.2 eV. It is already over 1 at 0.3 eV, the lowest energy that is looked at, so no onset is given. A clear window, in which it stays under 1 just above the plasmon, is looked for only where the plasmon lies under 5 eV.", "At 633 nm, depending on the polarisation, the reflectance runs from 28 to 31%, a contrast of 3 points.", "Between 0.5 and 5 eV, a small sphere of it in water absorbs with its most prominent peak at 1.36 eV, where its cross-section for each volume is 28 μm² per μm³ and ε is −3.4 + 4.0i for the polarisation that absorbs most. By 5 eV that cross-section has risen further, to 34. The sphere's plasmon needs ε₁ near −3.5 and a small ε₂.", "From 1.61 eV to 1.78 eV, ε₁ is negative for one polarisation and positive for another, and that is the widest of several such stretches. But to count as hyperbolic it has to be larger in size than ε₂ in both, and no such range is 0.05 eV wide. Within that stretch it comes nearest at 1.72 eV, where ε is −0.31 + 7.8i at 47° from c and 2.3 + 6.6i along b."]}, "run_times": {"this_property": ["r²SCAN single point with independent-particle optics (12 atoms, 8×8×8 k-mesh, 78 empty bands): 16 min on 16 vCPUs (AMD EPYC)."]}}